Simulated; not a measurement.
{"material": "amorphous La₀.₉Ga₀.₁O₁.₅ on SiGe", "family": "amorphous insulators on silicon, germanium and other cubic channels", "design": {"channel": "SiGe", "host": "La", "guest": "Ga", "share": 0.1, "nitrogen": 0}, "what": "one cell of amorphous La₀.₉Ga₀.₁O₁.₅", "formula": "Ga4La34O57", "method": "Quenched from the melt with the learned potential PET-MAD, which also gave the vibrations, and relaxed with its cell in r²SCAN (our DFT code). The gap with vibrations is from one snapshot, so its difference from the gap at rest is noisy. A gap is at Γ. It passes over one filled level for every 20 anions, and up to as many empty ones that are spread over fewer than ten atoms. The optical permittivity is from r²SCAN in VASP.", "check_against_measurements": {"summary": "This method failed its check, against internal photoemission from one group on 12 channels and photoemission from seven groups on silicon. Between channels, a change in the insulator's conduction edge over the channel's valence edge was 0.68 eV off (root mean square), where 0.5 was allowed and predicting no change gives 0.70. A change of insulator was 0.69 eV off for electrons, against 0.64, and 0.87 for holes, against 0.92. Without silica, both were about twice as far off as predicting no change. Against internal photoemission, the conduction edges of insulators other than silica lay 0.5 eV too low on silicon, on average, and 0.5 eV too high on germanium. Barriers for holes were 0.7 eV too high on average, and Al₂O₃'s and HfO₂'s on silicon 0.9 to 2.3 eV too high. Nine of the alloy channels weren't compared, SiGe among them. The channel's gap, which the barrier for electrons subtracts, is unchecked, as are the density, the permittivity and the bonds.", "properties": {}}, "caveats": ["By our own rule, a cell is partly crystallised if its cations' strongest Bragg peak is over half a perfect crystal's. Glassy ones have 0.15 to 0.4 of it, and some lie between.", "The hybrid's gaps of these glasses can miss those of real films by about 2 eV either way. Silica's is 9.9 eV against a measured 8.9 (Afanas'ev and Stesmans, 2000)."], "quench_ps": 13.8, "partly_crystallised": false, "density_g_cm3": 5.929, "optical_permittivity_zz": 4.077, "gap_ev": {"r2scan": 3.766, "hse06": 4.768, "dielectric_dependent_pbe0": 5.462, "dielectric_dependent_pbe0_with_vibrations": 5.316}, "cations": {"Ga": {"anions_around": 4.0, "median_bond_angstrom": 1.846}, "La": {"anions_around": 6.206, "median_bond_angstrom": 2.468}}, "largest_force_left_ev_angstrom": 0.019, "structure_from_learned_potential": {"lattice_angstrom": [[11.811, 0.0, 0.0], [0.0, 11.811, 0.0], [0.0, 0.0, 11.811]], "sites_fractional": [["O", 0.5906, 0.667, 0.4463], ["Ga", 0.6049, 0.5344, 0.7837], ["La", 0.2815, 0.3496, 0.0837], ["O", 0.0713, 0.3275, 0.1026], ["La", 0.3949, 0.6518, 0.1512], ["La", 0.3267, 0.5197, 0.819], ["O", 0.3791, 0.9367, 0.2513], ["O", 0.8731, 0.9057, 0.6682], ["La", 0.2063, 0.3196, 0.5753], ["O", 0.5955, 0.0577, 0.0992], ["La", 0.1901, 0.8653, 0.2508], ["La", 0.4562, 0.9256, 0.0672], ["La", 0.1984, 0.5786, 0.3918], ["O", 0.0635, 0.1563, 0.9057], ["O", 0.6556, 0.1053, 0.3987], ["La", 0.1316, 0.684, 0.9986], ["O", 0.3773, 0.8375, 0.6095], ["La", 0.2094, 0.019, 0.9412], ["La", 0.5985, 0.3813, 0.0512], ["O", 0.8426, 0.6144, 0.4185], ["O", 0.1688, 0.0608, 0.3109], ["O", 0.3087, 0.488, 0.2523], ["O", 0.1147, 0.1366, 0.5899], ["O", 0.9389, 0.6506, 0.6535], ["La", 0.7598, 0.7337, 0.5626], ["O", 0.199, 0.3782, 0.7747], ["La", 0.4695, 0.2064, 0.8108], ["La", 0.7322, 0.3176, 0.6992], ["La", 0.2774, 0.0077, 0.6121], ["O", 0.718, 0.5469, 0.6736], ["O", 0.5024, 0.7641, 0.9731], ["La", 0.7139, 0.0236, 0.5798], ["O", 0.3245, 0.7211, 0.3343], ["La", 0.5001, 0.2139, 0.5006], ["La", 0.9894, 0.0807, 0.739], ["O", 0.3268, 0.2864, 0.409], ["La", 0.5072, 0.838, 0.7702], ["O", 0.3592, 0.2005, 0.6467], ["O", 0.1928, 0.6629, 0.8141], ["La", 0.915, 0.4782, 0.5483], ["O", 0.809, 0.6171, 0.1748], ["O", 0.6587, 0.2607, 0.8941], ["O", 0.8418, 0.1611, 0.6421], ["O", 0.5307, 0.4063, 0.716], ["La", 0.6813, 0.5365, 0.3189], ["La", 0.8648, 0.5961, 0.8317], ["O", 0.4122, 0.0415, 0.4628], ["O", 0.2777, 0.5443, 0.0142], ["O", 0.8293, 0.1136, 0.1504], ["O", 0.2605, 0.1413, 0.0906], ["O", 0.9123, 0.4016, 0.7557], ["La", 0.7342, 0.0997, 0.9745], ["O", 0.1432, 0.9526, 0.7665], ["La", 0.0318, 0.1281, 0.165], ["La", 0.012, 0.0226, 0.4447], ["O", 0.6612, 0.9828, 0.8112], ["O", 0.448, 0.3031, 0.1908], ["O", 0.3958, 0.0112, 0.8594], ["O", 0.676, 0.5241, 0.9211], ["O", 0.973, 0.7617, 0.8996], ["O", 0.0799, 0.4394, 0.461], ["O", 0.0725, 0.6492, 0.2291], ["O", 0.2769, 0.8037, 0.0776], ["Ga", 0.7883, 0.8903, 0.8018], ["La", 0.048, 0.3518, 0.8902], ["O", 0.1292, 0.8803, 0.5202], ["La", 0.7831, 0.2448, 0.3312], ["Ga", 0.4079, 0.387, 0.3174], ["La", 0.4642, 0.8427, 0.432], ["O", 0.6111, 0.8587, 0.5982], ["La", 0.9509, 0.4758, 0.1656], ["O", 0.7293, 0.7505, 0.8303], ["O", 0.8216, 0.852, 0.1017], ["O", 0.9871, 0.5248, 0.9829], ["La", 0.6778, 0.7075, 0.0452], ["O", 0.7625, 0.3838, 0.1928], ["O", 0.4882, 0.6329, 0.7495], ["La", 0.9032, 0.755, 0.2821], ["O", 0.4205, 0.355, 0.9435], ["O", 0.5996, 0.1742, 0.6574], ["O", 0.0742, 0.9276, 0.0607], ["La", 0.488, 0.5453, 0.5603], ["O", 0.7649, 0.3704, 0.4826], ["O", 0.9985, 0.9207, 0.2819], ["Ga", 0.939, 0.8793, 0.002], ["O", 0.8809, 0.9805, 0.8965], ["O", 0.5647, 0.5544, 0.1494], ["La", 0.0861, 0.7786, 0.6901], ["O", 0.3002, 0.5131, 0.5552], ["O", 0.797, 0.8828, 0.4188], ["La", 0.3461, 0.1219, 0.2769], ["O", 0.5306, 0.416, 0.4067], ["O", 0.9602, 0.1842, 0.3397], ["La", 0.7115, 0.9691, 0.2442], ["O", 0.5885, 0.821, 0.1925]]}, "structure_after_r2scan": {"lattice_angstrom": [[12.082, -0.298, -0.018], [-0.298, 12.156, 0.223], [-0.018, 0.223, 11.289]], "sites_fractional": [["O", 0.5893, 0.6749, 0.446], ["Ga", 0.6023, 0.5452, 0.7804], ["La", 0.2745, 0.3555, 0.0647], ["O", 0.0671, 0.3262, 0.0866], ["La", 0.3938, 0.6529, 0.1347], ["La", 0.3087, 0.5237, 0.7946], ["O", 0.3622, 0.9468, 0.2474], ["O", 0.8534, 0.9254, 0.6659], ["La", 0.201, 0.3118, 0.572], ["O", 0.6125, 0.0564, 0.0878], ["La", 0.1975, 0.8517, 0.2668], ["La", 0.4717, 0.9337, 0.0763], ["La", 0.1962, 0.5631, 0.3799], ["O", 0.0569, 0.1375, 0.9186], ["O", 0.6773, 0.1178, 0.4104], ["La", 0.1286, 0.6802, 0.9856], ["O", 0.3754, 0.8429, 0.6191], ["La", 0.2144, 0.9936, 0.9527], ["La", 0.5934, 0.3879, 0.054], ["O", 0.8278, 0.6323, 0.4203], ["O", 0.1461, 0.0425, 0.2878], ["O", 0.3162, 0.4822, 0.2333], ["O", 0.1124, 0.1313, 0.5946], ["O", 0.9332, 0.6817, 0.6551], ["La", 0.7563, 0.7501, 0.5602], ["O", 0.1844, 0.3679, 0.7812], ["La", 0.4633, 0.2211, 0.8153], ["La", 0.7295, 0.341, 0.6964], ["La", 0.2871, 0.0117, 0.6254], ["O", 0.7139, 0.5666, 0.6667], ["O", 0.5101, 0.7698, 0.9889], ["La", 0.7071, 0.0471, 0.6094], ["O", 0.3306, 0.7172, 0.3265], ["La", 0.4991, 0.2176, 0.4922], ["La", 0.9924, 0.0601, 0.7522], ["O", 0.3182, 0.2849, 0.4014], ["La", 0.5057, 0.8337, 0.7686], ["O", 0.3599, 0.2077, 0.6441], ["O", 0.1777, 0.6542, 0.7871], ["La", 0.9337, 0.5136, 0.54], ["O", 0.8167, 0.6122, 0.1778], ["O", 0.648, 0.276, 0.9009], ["O", 0.834, 0.1751, 0.7426], ["O", 0.5384, 0.4166, 0.7083], ["La", 0.6868, 0.5322, 0.3248], ["La", 0.8625, 0.6047, 0.8289], ["O", 0.4148, 0.0508, 0.459], ["O", 0.2755, 0.5535, 0.9981], ["O", 0.8382, 0.1204, 0.1345], ["O", 0.2561, 0.1489, 0.0757], ["O", 0.906, 0.4297, 0.7353], ["La", 0.7428, 0.1171, 0.9518], ["O", 0.1409, 0.9344, 0.7718], ["La", 0.033, 0.1336, 0.139], ["La", 0.0195, 0.0253, 0.4449], ["O", 0.6564, 0.9781, 0.8144], ["O", 0.4414, 0.2962, 0.1845], ["O", 0.3849, 0.0139, 0.8525], ["O", 0.6754, 0.533, 0.9223], ["O", 0.9479, 0.7446, 0.9456], ["O", 0.0761, 0.4239, 0.4586], ["O", 0.0736, 0.6231, 0.1949], ["O", 0.2677, 0.8114, 0.0658], ["Ga", 0.7798, 0.8904, 0.8099], ["La", 0.0225, 0.3379, 0.8715], ["O", 0.162, 0.9094, 0.4921], ["La", 0.8015, 0.2519, 0.3331], ["Ga", 0.4049, 0.3843, 0.3064], ["La", 0.4689, 0.8504, 0.4216], ["O", 0.6125, 0.8792, 0.5812], ["La", 0.9503, 0.472, 0.15], ["O", 0.7192, 0.7526, 0.8263], ["O", 0.8144, 0.845, 0.1312], ["O", 0.986, 0.5102, 0.9618], ["La", 0.6835, 0.7055, 0.0484], ["O", 0.7521, 0.3843, 0.1914], ["O", 0.4859, 0.6348, 0.7483], ["La", 0.9275, 0.7383, 0.2841], ["O", 0.4154, 0.3697, 0.9317], ["O", 0.5967, 0.1899, 0.6609], ["O", 0.0564, 0.9139, 0.1028], ["La", 0.484, 0.5475, 0.549], ["O", 0.7824, 0.3843, 0.4792], ["O", 0.0729, 0.6839, 0.4431], ["Ga", 0.9299, 0.8704, 0.0251], ["O", 0.8734, 0.9656, 0.9125], ["O", 0.5663, 0.5666, 0.1521], ["La", 0.1119, 0.7654, 0.6341], ["O", 0.2961, 0.5065, 0.5648], ["O", 0.8611, 0.8904, 0.3921], ["La", 0.322, 0.1254, 0.2724], ["O", 0.5237, 0.4157, 0.4028], ["O", 0.9648, 0.174, 0.3377], ["La", 0.7283, 0.9776, 0.2487], ["O", 0.5771, 0.854, 0.2317]]}, "run_times": ["r²SCAN and HSE06 on the channel's crystal in our DFT code (8 atoms): 40 s on 16 vCPUs (AMD EPYC).", "melt, quench and vibrations of the glass with PET-MAD, 6 runs (95 atoms): 1,772 to 2,278 s each on 4 vCPUs (AMD EPYC, Intel Xeon).", "r²SCAN relaxation of the glass in our DFT code, 6 runs (95 atoms): 140 to 1,035 s each on 16 vCPUs (AMD EPYC).", "levels of the glass in our DFT code, once with HSE06 and twice with dielectric-dependent PBE0, 6 runs (95 atoms): 300 to 562 s each on 16 vCPUs (AMD EPYC, Intel Xeon).", "melt and quench of the insulator on the channel with PET-MAD, 10 runs (209 atoms): 500 to 1,359 s each on 16 vCPUs (AMD EPYC, Intel Xeon).", "r²SCAN relaxation of the stack in our DFT code, 10 runs (209 atoms): 167 to 677 s each on 16 vCPUs (AMD EPYC, Intel Xeon)."]}